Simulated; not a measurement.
{"formula": "Li2BeH4", "space_group": "P2_1/c", "property": "Seebeck coefficient against doping and temperature", "of": {"carriers": "holes"}, "method": {"name": "Boltzmann equation at a constant relaxation time, on r²SCAN's bands with spin–orbit coupling", "program": "The DFT code and BoltzTraP2 26.3.1", "known_error": "In our only tests with gaps over 1 eV in r²SCAN, on three oxides and TiCoSb, whose gaps reach 2.2 eV, it fell short of all 14 measured coefficients, typically by a third. Our checks add no k-points between the lines that a note describes, so a value can occasionally be off by several times what they show, above all where many bands cross near an edge, as in a supercell."}, "notes": ["Each mass is that of one parabolic band with as many holes and the same conductivity or Seebeck coefficient.", "The values without an axis are for grains of all orientations side by side. In so low a symmetry the axes are the conductivity's principal ones, which are found anew at each doping and temperature.", "While one sign of carrier conducts, the coefficient depends on how the relaxation time changes with energy, and not on its length. The second set of values has scattering in proportion to the density of states, which in doped crystals missed measurements by more, nearly always falling short, and sometimes had the wrong sign.", "Doping only moves the Fermi level in the static crystal's bands, which is crude at 10²¹ per cm³. Phonon drag and polarons are left out, and whether the crystal can be so doped or so heated isn't calculated.", "The remaining notes are on the crystal's structure and ground state.", "The gap in r²SCAN is typically 20 to 30% too narrow, by our tests."], "caution": "Some of these results are doubtful; see the notes after them.", "structure": {"cell": {"a": 6.959, "b": 8.258, "c": 8.187, "beta": 92.92}, "sites": [["Li", "4e", 0.0807, 0.073, 0.2943], ["Li", "4e", 0.1822, 0.0749, 0.9414], ["Li", "4e", 0.3422, 0.0902, 0.5906], ["Li", "4e", 0.379, 0.7151, 0.5888], ["Be", "4e", 0.0158, 0.7068, 0.9349], ["Be", "4e", 0.4663, 0.0696, 0.2001], ["H", "4e", 0.0395, 0.1302, 0.7165], ["H", "4e", 0.0517, 0.6248, 0.4093], ["H", "4e", 0.1509, 0.2032, 0.4703], ["H", "4e", 0.1678, 0.6277, 0.027], ["H", "4e", 0.2824, 0.4954, 0.6504], ["H", "4e", 0.4014, 0.0585, 0.8259], ["H", "4e", 0.4733, 0.0921, 0.374], ["H", "4e", 0.4868, 0.717, 0.3781]], "relaxed_in": "r²SCAN", "starting_structure": "a measured one, of the deuterated compound, from the Crystallography Open Database"}, "values": {"net_doping_per_cm3": [1e+18, 1e+19, 1e+20, 1e+21], "seebeck_coefficient_microvolt_per_K": {"300 K": [636, 440, 259, 119], "600 K": [754, 556, 360, 174], "900 K": [796, 597, 399, 204]}, "seebeck_coefficient_with_scattering_by_density_of_states_microvolt_per_K": {"300 K": [515, 318, 134, 51], "600 K": [654, 456, 263, 110], "900 K": [726, 528, 332, 153]}, "seebeck_coefficient_by_axis_microvolt_per_K": {"best conducting": {"300 K": [632, 436, 257, 126], "600 K": [755, 557, 361, 174], "900 K": [793, 594, 396, 200]}, "second": {"300 K": [640, 449, 260, 114], "600 K": [755, 557, 361, 175], "900 K": [804, 605, 408, 214]}, "third": {"300 K": [646, 444, 263, 97], "600 K": [747, 549, 353, 169], "900 K": [798, 600, 402, 211]}}, "conductivity_over_relaxation_time_1e18_per_ohm_m_s": {"300 K": [0.017, 0.17, 1.6, 12], "600 K": [0.012, 0.12, 1.2, 10], "900 K": [0.0094, 0.094, 0.93, 8.6]}, "conductivity_over_relaxation_time_by_axis_1e18_per_ohm_m_s": {"best conducting": {"300 K": [0.035, 0.35, 3.2, 25], "600 K": [0.024, 0.24, 2.4, 21], "900 K": [0.019, 0.19, 1.9, 18]}, "second": {"300 K": [0.0081, 0.081, 0.78, 6.0], "600 K": [0.0057, 0.057, 0.56, 5.0], "900 K": [0.0046, 0.046, 0.46, 4.2]}, "third": {"300 K": [0.0081, 0.08, 0.76, 5.7], "600 K": [0.0055, 0.055, 0.54, 4.6], "900 K": [0.0043, 0.043, 0.43, 3.9]}}, "fermi_level_below_the_valence_band_top_eV": {"300 K": [-0.12, -0.06, 0.01, 0.09], "600 K": [-0.32, -0.2, -0.08, 0.06], "900 K": [-0.54, -0.36, -0.18, 0.01]}, "conductivity_mass_in_electron_masses": {"300 K": [1.7, 1.7, 1.8, 2.3], "600 K": [2.4, 2.4, 2.4, 2.7], "900 K": [3.0, 3.0, 3.0, 3.3]}, "seebeck_mass_in_electron_masses": {"300 K": [3.0, 3.1, 3.4, 4.5], "600 K": [3.8, 3.8, 3.8, 3.8], "900 K": [3.5, 3.5, 3.4, 3.3]}, "highest_power_factor_over_relaxation_time_1e10_W_per_m_K2_s": {"300 K": 18, "600 K": 31, "900 K": 36}, "doping_at_that_power_factor_per_cm3": {"300 K": 8e+20, "600 K": 1e+21, "900 K": 1e+21}, "seebeck_coefficient_at_that_power_factor_microvolt_per_K": {"300 K": 132, "600 K": 174, "900 K": 204}, "gap_of_these_bands_eV": 5.07}, "ground_state": {"method": "r²SCAN", "program": "dft", "energy_above_hull_meV_per_atom": 0, "magnetic_order": "none"}, "notes_on_the_results": {"notes": ["The bands have a gap of 5.07 eV, against a gap of 5.07 eV without spin–orbit coupling.", "Within 0.3 eV of their top, the valence bands have maxima at Γ (one valley), at a point near k = (0.5, 0.25, 0) (2 valleys, 0.05 eV lower), at Γ (one valley, 0.08 eV lower), at the zone-boundary point k = (0.5, 0, 0) (one valley, 0.09 eV lower) and further off at other points. Here k is in the reciprocal axes of the conventional cell. Valleys with a barrier of under 15 meV between them count as one. Where two bands cross, the interpolation can make the crossing look like a valley.", "The sums count the calculated bands' states within 1.2 eV of the band edges, with BoltzTraP2's limit on the Fermi function's argument (fd._FD_XMAX) set to 60. For the second set, our script finds the mean squared velocity at each energy in bins of 0.005 meV, on up to eight randomly shifted k-meshes.", "BoltzTraP2 interpolated the bands from 473 k-points that symmetry leaves distinct, and misses further points near the edges by about 2 meV. The crystal's lattice planes lie up to 8.3 Å apart, so each k-point near a band edge was put on a line of 12 across the zone, at right angles to those planes. As a check, the sums were repeated with lines of half as many, and with a Fourier series that is smoother from one line to the next, each time with other random shifts. That changes the given tables of Seebeck coefficients and conductivities by 5% or less, with a coefficient's size taken as at least 86 μV/K and at most 500.", "The highest power factor is sought among the dopings of 10¹⁷ to 10²¹ per cm³ that give the coefficient the carriers' own sign, and leave the Fermi level within 0.5 eV of the gap. At 600 and 900 K it is still rising at one of those limits.", "The remaining notes are on the crystal's structure and ground state.", "Learned potentials relaxed some other structures of this formula and put them higher, and DFT didn't calculate them, so one may still be lower."]}, "run_times": {"this_property": ["r²SCAN+SOC single point with band energies, 3 runs (56 atoms, 24 k-points): from 12 s (bands at 32 k-points) to 52 s (bands at 137 k-points) on 16 vCPUs, summing to 79 s.", "r²SCAN+SOC single point with band energies, 2 runs (56 atoms, 24 k-points, bands at 151 k-points): 82 s to 3.1 min each on 16 vCPUs (Intel Xeon).", "BoltzTraP2, band interpolation and Boltzmann transport, 3 runs (56 atoms, 21 bands): from 13 s (298 irreducible k-points) to 16 s (473 irreducible k-points) on 4 vCPUs (AMD EPYC), summing to 43 s.", "BoltzTraP2, band interpolation and search for valleys (56 atoms, 21 bands, 177 irreducible k-points): 3 s on 4 vCPUs (AMD EPYC).", "Together these used 96 vCPU-minutes."]}}